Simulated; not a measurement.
{"formula": "La3Ni8Cu", "space_group": "R3m", "property": "orbital make-up of the electronic states", "method": {"name": "r²SCAN, with Löwdin's projections of the states", "program": "our DFT code", "known_error": "In our tests on 61 crystals, our DFT code and VASP agreed within 0.05 eV on a centre and 1 point on a share nine times in ten, but another choice of orbitals often changes a share by 10 to 60% of itself, and typically moves a centre by 0.1 eV, or by 0.3 for an early metal's d and 0.7 for a metal's p."}, "notes": ["Our DFT code projects the states on free atoms' orbitals, made orthogonal by Löwdin's method, and our own script averages over energy, so counts and shares are approximate.", "A shell's centre is the mean energy of the middle 80% of its filled states, over all its element's atoms, and its marks are the means around their 10% and 90% points. Its count includes its share of the bonds, so a formally empty shell has one too.", "Energies are from the Fermi level, and states are counted down to −12 eV, or −17 for La 5d. A shell may have gaps between its marks, so its centre is a mean and needn't be a level. Weight in a distant band can pull a mark far out, and the centre too.", "Densities of states are of both spins, and are converged to about 5%, except beside narrow peaks and in dips. Those at the Fermi level are averaged over about 0.1 eV, so beside a steep edge they take in its tail.", "The rest of the states lies in shells that aren't named, such as most elements' outer s, or in no orbital, as between the atoms. Most metals' empty p shells aren't projected on, so their neighbours' counts and shares take in part of that weight.", "The d shell of La is wide enough to take in part of the neighbours' states, so its weight in the filled states and at the Fermi level can be too high.", "The f shell of La is empty in the free atom, so its count is mixed in from other states, and its weight in the filled states and at the Fermi level depends much on the projection."], "structure": {"cell": {"a": 5.02, "c": 24.897}, "sites": [["La", "3a", 0, 0, 0], ["La", "3a", 0, 0, 0.1292], ["La", "3a", 0, 0, 0.5188], ["Ni", "3a", 0, 0, 0.3186], ["Ni", "3a", 0, 0, 0.8199], ["Ni", "9b", 0.1679, 0.8321, 0.9052], ["Ni", "9b", 0.1693, 0.8307, 0.3998], ["Cu", "3a", 0, 0, 0.6403]], "relaxed_in": "r²SCAN", "starting_structure": "a calculated one from the Alexandria database"}, "values": {"filled_shells": {"La 5d": {"electrons_per_atom": 2.7, "centre_eV": -2.82, "lower_mark_eV": -4.7, "upper_mark_eV": -0.8}, "La 4f": {"electrons_per_atom": 0.3, "centre_eV": -1.86, "lower_mark_eV": -3.3, "upper_mark_eV": -0.6}, "Ni 3d": {"electrons_per_atom": 8.9, "centre_eV": -1.77, "lower_mark_eV": -3.1, "upper_mark_eV": -0.7}, "Cu 3d": {"electrons_per_atom": 9.7, "centre_eV": -2.59, "lower_mark_eV": -3.4, "upper_mark_eV": -1.5}}, "states_at_the_fermi_level_per_eV_per_atom": 0.53, "mean_states_per_eV_per_atom_in_ranges_from_the_fermi_level": {"−1.5 to 0 eV": 1.93, "−0.3 to 0 eV": 0.69, "0 to 0.3 eV": 0.46, "0 to 1.5 eV": 0.6}, "shares_at_the_fermi_level_percent": {"Ni 3d": 69, "La 5d": 14, "La 4f": 2, "Cu 3d": 1, "the rest": 15}, "states_at_the_fermi_level_per_eV_per_atom_of_its_element": {"La 5d": 0.3, "La 4f": 0.034, "Ni 3d": 0.54, "Cu 3d": 0.043}}, "ground_state": {"method": "r²SCAN", "program": "our DFT code", "energy_above_hull_meV_per_atom": 43, "magnetic_order": "none"}, "notes_on_the_results": {"notes": ["Within 1.5 eV of the Fermi level the density of states, per eV and atom and averaged over about 0.1 eV, is highest (3.73) at −1.05 eV. Within 1.5 eV of the Fermi level it is lowest (0.40) at +0.30 eV."]}, "run_times": {"this_property": ["Our DFT code, r²SCAN single point with density of states (12 atoms, 8×8×8 k-mesh, 15×15×15 k-mesh for the density of states): 96 s on 16 vCPUs (AMD EPYC)."]}}